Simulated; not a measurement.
{"formula": "LaCo2In5", "space_group": "Immm", "property": "electric field gradients and quadrupole couplings", "method": {"name": "r²SCAN", "program": "dft", "known_error": "In our tests on 74 crystals, none a known magnet or with a U, 83 quadrupole couplings lay typically 10% from the measured ones, but small ones can be far off, and in four salts with nearly degenerate d orbitals Fe's Mössbauer splittings were mostly 1.6 to 3 times too large."}, "notes": ["The gradients are for atoms at rest. Vzz is the tensor's principal value of largest size. A coupling is the size of eQVzz/h, for the isotope's tabulated quadrupole moment Q (Stone, IAEA, INDC(NDS)-0833, 2021). A site's number counts its element's sites in the structure's order.", "Spin–orbit coupling is left out, which can move the gradients at and beside In. In our tests it moved some heavy elements' by next to nothing, and Bi's in Bi₂Se₃ by over half.", "The gradients are those of the magnetic state, whose order, uneven filling of the orbitals or slight distortion can give a site a gradient or an asymmetry that the structure's symmetry forbids. Where it makes a site's atoms differ, the largest is given. An NQR line leaves out the hyperfine field of that order, which would split it.", "The remaining notes are on the crystal's structure and ground state.", "r²SCAN puts the magnetic metals Cr, Fe and Co too low in energy beside many of their compounds, so one that has been made can seem unstable, most of all where that element is among its competing phases.", "r²SCAN can give a metal moments that are too large, or that the real one lacks, and can choose the wrong order."], "caution": "Some of these results are doubtful; see the notes after them.", "structure": {"cell": {"a": 4.305, "b": 7.731, "c": 10.472}, "sites": [["La", "2a", 0, 0, 0], ["Co", "4j", 0.5, 0, 0.2563], ["In", "2d", 0.5, 0, 0.5], ["In", "8l", 0, 0.1947, 0.3423]], "relaxed_in": "r²SCAN", "starting_structure": "a guess, made by putting other elements into a structure that a learned potential had relaxed, and scaling its cell"}, "values": {"sites": {"La": {"Vzz_1e21_V_per_m2": 10.5, "asymmetry": 0.03, "isotope": "139La", "quadrupole_coupling_size_MHz": 52.4, "highest_NQR_line_MHz": 11.2}, "Co": {"Vzz_1e21_V_per_m2": -0.53, "asymmetry": 0.57, "isotope": "59Co", "quadrupole_coupling_size_MHz": 5.39, "highest_NQR_line_MHz": 1.12}, "In1": {"Vzz_1e21_V_per_m2": -18.8, "asymmetry": 0.3, "Vzz_axis": "along c (towards a neighbouring Co)", "isotope": "115In", "quadrupole_coupling_size_MHz": 351, "highest_NQR_line_MHz": 58.1}, "In2": {"Vzz_1e21_V_per_m2": -10.3, "asymmetry": 0.86, "Vzz_axis": "at 30° to its shortest bond (to Co)", "isotope": "115In", "quadrupole_coupling_size_MHz": 193, "highest_NQR_line_MHz": 30.1}}}, "ground_state": {"method": "r²SCAN", "program": "dft", "energy_above_hull_meV_per_atom": 125, "magnetic_order": "antiferromagnetic"}, "notes_on_the_results": {"notes": ["By Löwdin's projections, In1's p orbital along the axis of Vzz holds 0.85 electrons, and the two across it 0.66 each on average; In2's p orbital along the axis of Vzz holds 0.82 electrons, and the two across it 0.70 each on average. These counts move charge from anions to cations, so they compare only between sites with like neighbours, and to about 0.03 electron. In our tests an imbalance of under 0.2 electron followed the gradient poorly.", "At La and Co, a coarser mesh of k-points may change the gradient by up to a quarter, or by 0.04 × 10²¹ V/m² where it is small.", "Where the asymmetry is near 1, Vzz's sign and axis say little."]}, "run_times": {"this_property": ["r²SCAN single point with electric field gradients, 2 runs (16 atoms, spin-polarised): 84 s (294 k-points) and 2.1 min (600 k-points) on 16 vCPUs (AMD EPYC).", "r²SCAN single point (16 atoms, 294 k-points, spin-polarised): 2.1 min on 16 vCPUs (AMD EPYC).", "Together these used 90 vCPU-minutes."]}}